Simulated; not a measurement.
{"formula": "Y2Cu4Zn3Al", "space_group": "P-4m2", "property": "plasma frequency and Fermi velocity", "method": {"name": "r²SCAN", "program": "The DFT code and BoltzTraP2 26.3.1", "known_error": "In our tests on 28 metals, its plasma frequencies missed the measured ones by 13% in the median and were mostly too high, most of all in the magnets Fe and FeSn, at 1.7 and 2.6 times the measured."}, "notes": ["BoltzTraP2 interpolated the bands from 1956 irreducible k-points. The sums over the Fermi surface are at 300 K, without spin–orbit coupling. The plasma frequency is Drude's, unscreened. All electrons are taken to have one mean free path λ, which isn't calculated. Correlations that make electrons heavier are left out."], "values": {"plasma_frequency_eV": 5.72, "rms_fermi_velocity_1e5_m_per_s": 6.2, "resistivity_times_mean_free_path_1e-16_ohm_m2": 9.76, "lowest_plasma_frequency_eV": 4.32, "highest_plasma_frequency_eV": 6.31, "resistivity_times_mean_free_path_along_best_axis_1e-16_ohm_m2": 7.99, "resistivity_times_mean_free_path_along_worst_axis_1e-16_ohm_m2": 17.5}, "structure": {"cell": {"a": 3.97, "c": 10.62}, "sites": [["Y", "2g", 0, 0.5, 0.2512], ["Cu", "1a", 0, 0, 0], ["Cu", "1b", 0.5, 0.5, 0], ["Cu", "2g", 0, 0.5, 0.6398], ["Zn", "1c", 0.5, 0.5, 0.5], ["Zn", "2g", 0, 0.5, 0.8669], ["Al", "1d", 0, 0, 0.5]], "relaxed_in": "r²SCAN", "starting_structure": "a calculated one from the Alexandria database"}, "ground_state": {"method": "r²SCAN", "program": "dft", "energy_above_hull_meV_per_atom": 72, "magnetic_order": "none"}, "notes_on_the_results": {"notes": ["The plasma frequency is 6.31 eV in the ab plane and 4.32 along c, with a root mean square of 5.72. On their own k-mesh, these sums have 0.55 states per eV and atom at the Fermi level.", "The resistivity times λ is 7.99 × 10⁻¹⁶ Ω m² in the ab plane and 17.5 along c, with a harmonic mean of 9.76."]}, "run_times": {"this_property": ["r²SCAN single point with band energies (10 atoms, 256 k-points, bands at 56 k-points): 17 s on 4 vCPUs (AMD EPYC).", "r²SCAN single point with band energies, 9 runs (10 atoms, 256 k-points): from 13 s (bands at 140 k-points) to 42 s (bands at 978 k-points) on 16 vCPUs (AMD EPYC), summing to 3.9 min.", "BoltzTraP2, band interpolation and Boltzmann transport, 5 runs (10 atoms): from 6 s (9 bands, 56 irreducible k-points) to 34 s (10 bands, 1,956 irreducible k-points) on 4 vCPUs (Intel Xeon), summing to 71 s.", "Together these used 68 vCPU-minutes."]}}